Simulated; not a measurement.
{"formula": "TlPt2Se3", "space_group": "P-3m1", "property": "point defect", "of": {"defect": "Se vacancy"}, "method": {"name": "HSE06 supercell at one k-point, with the atoms held where r²SCAN left them after a search in PBEsol, and corrected for its size", "program": "VASP 6.6.1, with our DFT code for the band gap and the permittivities, our DFT code for the step to the valence-band top, and pydefect 0.10.1 for the correction", "known_error": "Seven anion vacancies' levels were 0.5 eV from measured ones on average. Any check of this hybrid's levels against measurement, here or in the notes, used r²SCAN's step from the supercell's highest filled level to the valence-band top. None was repeated with the hybrid's own step, which is used here. That step is calculated in our DFT code, and is taken to be the same in VASP."}, "notes": ["Charges from +2 to −2 were calculated, in a supercell of 48 atoms whose images lie 9.6 Å apart. There, at one mean-value k-point, away from Γ, VASP relaxed 14 defect structures with PBEsol, and then, with r²SCAN, the best at each charge that the defect held. A relaxation stops, often at its first step in the second functional, once it is predicted to gain under 4 meV more in the first or 8 meV in the second, and that gain is counted. One that runs out of steps may have up to 50 meV left. The size correction (after Kumagai and Oba) uses a static permittivity of 18 to 20 by axis."], "caution": "Some of these results are doubtful; see the notes after them.", "values": {"host_band_gap_eV": 0.99, "stable_charges": [0, -1, -2], "transition_levels": [{"charges": "0/-1", "above_valence_band_eV": 0.71, "below_conduction_band_eV": 0.28}, {"charges": "-1/-2", "above_valence_band_eV": 0.92, "below_conduction_band_eV": 0.07}]}, "structure": {"cell": {"a": 7.465, "c": 6.019}, "sites": [["Tl", "2d", "1/3", "2/3", 0.3448], ["Pt", "1a", 0, 0, 0], ["Pt", "3e", 0.5, 0, 0], ["Se", "6i", 0.1695, 0.8305, 0.7916]], "relaxed_in": "r²SCAN", "starting_structure": "a calculated one from the Materials Project"}, "ground_state": {"method": "r²SCAN", "program": "our DFT code", "energy_above_hull_meV_per_atom": 0, "magnetic_order": "none"}, "notes_on_the_results": {"notes": ["VASP then ran HSE06 on four of the defect's structures and on the perfect cell, with the atoms held. Those are the states that were stable in r²SCAN or might become so, and the hybrid hasn't tested any other charge. The valence-band top is the perfect cell's highest level, moved by HSE06's own step from its k-point to the true top, and the gap of 1.0 eV is HSE06's by our DFT code. These values leave out spin–orbit coupling, which narrows the ground state's gap by 0.03 eV. The step from the perfect cell's highest filled level to the valence-band top is 0.38 eV, by two HSE06 runs in our DFT code on r²SCAN's structures: the perfect supercell at its one k-point, and the crystal's own cell on a k-mesh. Having only one k-point shifts that level, usually downwards through the exact exchange, and counting the step from it cancels that error.", "As the Fermi level rises through the gap, the defect's charge goes from 0 to −1, then −2. (0/−1) lies 0.71 eV above the valence-band top and 0.28 eV below the conduction-band bottom. (−1/−2) lies 0.92 eV above the valence-band top and 0.07 eV below the conduction-band bottom. No positive state was found to be stable in the gap (though the crossing (+1/0) lies only 0.03 eV inside the valence band).", "Counting from the valence-band top, the study from r²SCAN's energies, in the same gap, has (0/−1) at 0.71 eV; (−1/−2) at 0.89 eV. Not all of that study's levels are settled.", "At a charge of 0, its 3 nearest Pt (at first 2.48 to 2.53 Å away) move about 0.1 Å inwards. At a charge of −1, with one unpaired electron and 62% of the atoms' spin on one Pt and one Se, its 3 nearest Pt (at first 2.48 to 2.53 Å away) move by up to 0.2 Å inwards. At a charge of −2, its 3 nearest Pt (at first 2.48 to 2.53 Å away) move about 0.1 Å inwards.", "This method has missed carriers that trap themselves on low-spin Co in its oxides, so it may miss one on Pt here, and a level near a band edge may in truth be deeper. That near the conduction-band bottom, and at so high a charge, (−1/−2) may not lie in the gap at all, given the error of the correction for the cell's size.", "The charge −1 is stable by only 0.11 eV, which is within this method's error, so it may not be stable at all.", "The remaining notes are on the crystal's structure and ground state.", "Without spin–orbit coupling, a narrow gap in r²SCAN of a compound of Sb, Te, Hg or Tl can be too wide as well as too narrow."]}, "run_times": {"this_property": ["Our DFT code, r²SCAN single point, 2 runs (12 atoms): 5 s (36 k-points) and 16 s (150 k-points) on 4 vCPUs.", "Our DFT code, HSE06 single point with band energies (12 atoms, 80 k-points, bands at 7 k-points): 3.2 min on 16 vCPUs (AMD EPYC).", "Our DFT code, HSE06 single point (12 atoms, 80 k-points): 78 s on 16 vCPUs (AMD EPYC).", "Our DFT code, r²SCAN single point with band energies (12 atoms, 80 k-points, bands at 4 k-points): 11 s on 4 vCPUs (AMD EPYC).", "Our DFT code, r²SCAN DFPT Γ-point phonons, permittivity and Born charges with their ground state (12 atoms, 5×5×5 k-mesh, 175-point k-mesh for the density and further k-points of its own for the field's response): 99 s on 16 vCPUs (AMD EPYC).", "pydefect, finite-size charge corrections, 17 runs: 2 to 3 s each on 4 vCPUs, summing to 39 s.", "Our DFT code, HSE06 single point of the perfect supercell for the step to the valence-band top (48 atoms, 1 k-point): 2.0 min on 16 vCPUs (Intel Xeon).", "Our DFT code, HSE06 single point with band edges for the step to the valence-band top (12 atoms, 64 k-points): 2.9 min on 16 vCPUs (Intel Xeon).", "Its runs, timed or not, include those on the perfect crystal, and the semilocal search for the defect's structures."]}}